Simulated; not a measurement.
{"reaction": "ZnH(NEtMe) → ZnH(NHMe) + C2H4", "what": "Loss of an alkene from NEtMe in (ethylmethylamido)hydridozinc, in the gas", "ligands": {"NEtMe": "ethylmethylamido", "NHMe": "methylamido"}, "about": "Each species is calculated as one uncharged molecule in vacuum, in its lowest form found, whatever its form in a real solid, liquid or vapour. Molecules are chosen to fill series, and some have never been made.", "series": ["Loss of an alkene from NEtMe in MH(NEtMe), in the gas", "Loss of an alkene from X in ZnHX, in the gas", "Loss of an alkene from NEtMe in Zn(NEtMe)Z, in the gas"], "method": {"program": "The DFT code, in Gaussian basis sets, with all electrons and scalar relativity (X2C).", "structures": "Shapes, conformers and spins were searched with the learned potential OrbMol-v2. The lowest few of each spin were then relaxed in PBE0-D3(BJ), which also gave the harmonic vibrations. That used x2c-TZVPPall on C and H, and the energies' basis on other atoms.", "energies": "Single points on those structures, each with a search for lower electronic states, in x2c-TZVPPall (quadruple zeta from K on) with added diffuse functions, and with no counterpoise correction. Open shells are unrestricted, and so is a singlet where that lowers it. Each species has the spin that is lowest in ωB97M-V, which is the main method. ωB97M(2) is a double hybrid.", "CCSD(T)": "On restricted Hartree–Fock orbitals, in x2c-TZVPPall, plus MP2's change on going to x2c-QZVPPall with added diffuse functions. Hf to Hg instead have cc-pwCVTZ-PP and cc-pwCVQZ-PP, with core potentials. The valence is correlated, with any shells just under it, and the rest is frozen. It isn't extrapolated to a complete basis.", "thermal_terms": "An ideal gas at 1 bar, of rigid rotors with PBE0-D3(BJ)'s unscaled harmonic vibrations. The entropy of modes under about 100 cm⁻¹ is damped by Grimme's formula. Only one conformer counts, so entropies and free energies of floppy molecules are rough. All the methods share these terms, and the spin–orbit shift.", "charges_and_bond_orders": "Intrinsic charges and spin populations come from the DFT code's own form of intrinsic atomic orbitals, and bond orders are Wiberg–Mayer indices in similar orbitals.", "spin_orbit_coupling": "Only degenerate radicals' first-order lowering is counted, from their PBE0 orbitals, or for a free atom from the DFT code's built-in PBE atom."}, "check_against_measurements": "This kind of step is unchecked, as the check had no such case. On 16 measured enthalpies of reductive elimination (of H2, CH4, SiH4 or a halogen, mostly from groups 13 and 14), ωB97M-V is off by a mean of 11 kJ/mol (3.7%), and passes the marks that were set beforehand.", "check_of_the_search": "Of 139 random reactions that were searched again, with 2.5 times the effort and other random starts, 0 of 263 species and 2 of 32 saddles came out over 4 kJ/mol lower. The largest fall in a barrier was 41 kJ/mol (13%). The reaction enthalpies moved by a mean of 0.1 kJ/mol (0.04%). That leaves out 1 whose repeat hadn't ended.", "products_less_reactants": {"enthalpy_at_298_K_kJ_per_mol": {"ωB97M-V": 81.4, "PBE0-D3(BJ)": 96.2, "r²SCAN-D4": 90.1, "ωB97M(2)": 85.8, "CCSD(T)": 83.4}, "agreement": "The 5 values agree on its sign. They span 15 kJ/mol, or 18% of ωB97M-V's.", "its_parts_kJ_per_mol": {"ωB97M-V electronic energy": 91.0, "spin–orbit shift": 0.0, "PBE0-D3(BJ) zero-point energy": -13.9, "heating to 298 K": 4.4}, "PBE0-D3(BJ)_entropy_at_298_K_J_per_mol_K": 165, "ωB97M-V_Gibbs_energy_at_1_bar_kJ_per_mol": {"298 K": 32, "500 K": -1, "700 K": -34}, "D3(BJ)_dispersion's_part_of_PBE0's_value_kJ_per_mol": 10.0}, "barrier": {"path": "One step, in the reactant's spin, in which a hydrogen moves from the alkyl group's second carbon to the ligand's donor atom, whose bond to that group breaks. No other mechanism was searched, and one may be faster.", "search": "It's the lowest found in 24 tries with the learned potential OrbMol-v2, refined in PBE0-D3(BJ). Only the potential's own saddle, which lies close by, was followed downhill to both sides.", "check_against_measurements": "This kind of step is unchecked, as the check had no such case. A check on 9 measured activation energies (of β-hydride elimination from alkyls of B, Al and Ga, and of the decay of SiH4, Si2H6 and GeH4) missed its marks, as only 5 gave a saddle in PBE0. With ωB97M-V added for such saddles, 9 of the same cases give one, and ωB97M-V is off by a mean of 10 kJ/mol (6.3%), and most on Si2H6, whose saddle lies under its products. Its changes between like molecules are 83% off, and too few are clear for a verdict.", "from_the_separate_reactants_to_the_saddle_without_tunnelling": {"enthalpy_at_298_K_kJ_per_mol": {"ωB97M-V": 270.2, "PBE0-D3(BJ)": 260.8, "r²SCAN-D4": 258.0, "ωB97M(2)": 272.2, "CCSD(T)": 267.9}, "agreement": "The 5 values agree on its sign. They span 14 kJ/mol, or 5% of ωB97M-V's.", "its_parts_kJ_per_mol": {"ωB97M-V electronic energy": 286.2, "spin–orbit shift": 0.0, "PBE0-D3(BJ) zero-point energy": -15.4, "heating to 298 K": -0.6}, "PBE0-D3(BJ)_entropy_at_298_K_J_per_mol_K": 0, "ωB97M-V_Gibbs_energy_at_1_bar_kJ_per_mol": {"298 K": 270, "500 K": 270, "700 K": 269}, "D3(BJ)_dispersion's_part_of_PBE0's_value_kJ_per_mol": -1.2}, "saddle_in_PBE0-D3(BJ)": {"imaginary_wavenumber_cm⁻¹": 1048, "breaking": [{"bond": "C–H", "length_Å": 1.702, "order": 0.3}, {"bond": "N–C", "length_Å": 1.551, "order": 0.87}], "forming": [{"bond": "N–H", "length_Å": 1.15, "order": 0.56}], "moving_hydrogen's_intrinsic_charge_e": 0.27, "centre's_intrinsic_charge_e": 1.12, "atoms_Å": "Zn 0.000 0.000 0.000; H 1.185 -0.857 0.377; C -2.056 3.235 0.521; C -2.168 1.771 0.764; N -1.366 1.218 -0.442; C -2.263 0.887 -1.560; H -1.482 3.781 1.267; H -2.985 3.747 0.283; H -1.121 2.333 -0.580; H -1.686 1.406 1.679; H -3.170 1.336 0.720; H -2.888 1.763 -1.761; H -1.692 0.654 -2.459; H -2.904 0.039 -1.319"}}, "rates": {"method": "Transition-state theory for this one path, with no tunnelling or recrossing. It's capped where the step or its reverse would outrun the collisions of hard spheres 5 Å across. It's the forward rate alone, in the high-pressure limit, so a small molecule at a reactor's pressure can be far slower, and a surface far faster. The rates aren't checked against measurements, and an error of 10 kJ/mol changes one 8-fold at 300 °C. The methods share their entropies, whose error can be tenfold too, and isn't in the spread.", "200 °C": {"log10_of_the_rate_per_s": {"ωB97M-V": -16.8, "PBE0-D3(BJ)": -15.8, "r²SCAN-D4": -15.5, "ωB97M(2)": -17.0, "CCSD(T)": -16.5}, "spread_across_methods_in_powers_of_ten": 1.6, "in_ωB97M-V": {"set_by": "the saddle", "ΔH_kJ_per_mol": 271, "log10_of_the_prefactor_of_exp(−ΔH/RT)_per_s": 13.1}}, "300 °C": {"log10_of_the_rate_per_s": {"ωB97M-V": -11.5, "PBE0-D3(BJ)": -10.6, "r²SCAN-D4": -10.4, "ωB97M(2)": -11.7, "CCSD(T)": -11.3}, "spread_across_methods_in_powers_of_ten": 1.3, "in_ωB97M-V": {"set_by": "the saddle", "ΔH_kJ_per_mol": 271, "log10_of_the_prefactor_of_exp(−ΔH/RT)_per_s": 13.2}}, "400 °C": {"log10_of_the_rate_per_s": {"ωB97M-V": -7.8, "PBE0-D3(BJ)": -7.0, "r²SCAN-D4": -6.8, "ωB97M(2)": -7.9, "CCSD(T)": -7.6}, "spread_across_methods_in_powers_of_ten": 1.1, "in_ωB97M-V": {"set_by": "the saddle", "ΔH_kJ_per_mol": 271, "log10_of_the_prefactor_of_exp(−ΔH/RT)_per_s": 13.3}}}, "species": [{"species": "ZnH(NEtMe)", "name": "(ethylmethylamido)hydridozinc", "formula": "C3H9NZn", "spin": "singlet", "starts_relaxed": {"by the learned potential": 32, "by DFT, until clearly higher": 1}, "in_PBE0-D3(BJ)": {"bonds_to_the_centre": [{"ligand": "H", "count": 1, "distances_Å": {"Zn–H": 1.503}, "bond_order": 0.64, "relaxed_force_constant_N_per_m": 238, "ligand's_intrinsic_charge_e": -0.46}, {"ligand": "NEtMe", "count": 1, "distances_Å": {"Zn–N": 1.807}, "bond_order": 0.44, "relaxed_force_constant_N_per_m": 344, "ligand's_intrinsic_charge_e": -0.71}], "angles_degrees": {"H–Zn–N": [178]}, "centre's_charge_e": {"intrinsic": 1.17, "Bader": 0.87}, "dipole_moment_D": 0.52, "highest_filled_level_eV": -5.71, "orbital_gap_eV": 5.33, "zero_point_energy_kJ_per_mol": 304.7, "entropy_at_298_K_J_per_mol_K": 356, "strongest_harmonic_infrared_bands_[cm⁻¹,km/mol]": [[517, 66], [1217, 72], [2016, 118], [2939, 81], [2953, 242]], "atoms_Å": "Zn 0.000 0.000 0.000; H 1.494 -0.161 0.048; C -1.665 1.950 1.570; C -2.549 1.107 0.676; N -1.798 0.155 -0.093; C -2.625 -0.654 -0.947; H -1.118 1.324 2.282; H -2.250 2.667 2.146; H -0.938 2.517 0.979; H -3.301 0.591 1.298; H -3.124 1.772 0.009; H -3.188 -0.046 -1.673; H -2.028 -1.368 -1.519; H -3.366 -1.234 -0.375"}}, {"species": "ZnH(NHMe)", "name": "hydrido(methylamido)zinc", "formula": "CH5NZn", "spin": "singlet", "starts_relaxed": {"by the learned potential": 24, "by DFT, until clearly higher": 3}, "in_PBE0-D3(BJ)": {"bonds_to_the_centre": [{"ligand": "H", "count": 1, "distances_Å": {"Zn–H": 1.502}, "bond_order": 0.64, "relaxed_force_constant_N_per_m": 239, "ligand's_intrinsic_charge_e": -0.47}, {"ligand": "NHMe", "count": 1, "distances_Å": {"Zn–N": 1.797}, "bond_order": 0.47, "relaxed_force_constant_N_per_m": 359, "ligand's_intrinsic_charge_e": -0.71}], "angles_degrees": {"H–Zn–N": [180]}, "centre's_charge_e": {"intrinsic": 1.18, "Bader": 0.88}, "dipole_moment_D": 0.54, "highest_filled_level_eV": -6.08, "orbital_gap_eV": 5.62, "zero_point_energy_kJ_per_mol": 156.6, "entropy_at_298_K_J_per_mol_K": 302, "strongest_harmonic_infrared_bands_[cm⁻¹,km/mol]": [[335, 94], [505, 65], [1146, 96], [2022, 105], [2987, 122]], "atoms_Å": "Zn 0.000 0.000 0.000; H -0.997 -0.607 0.946; C 0.923 1.474 -2.342; N 1.190 0.727 -1.134; H 1.343 0.997 -3.236; H 1.313 2.499 -2.302; H -0.154 1.557 -2.510; H 2.176 0.636 -0.952"}}, {"species": "C2H4", "name": "ethylene", "formula": "C2H4", "smiles": "C=C", "spin": "singlet"}], "run_times": ["search over shapes, conformers and spins, with the learned potential OrbMol-v2, 3 runs (6 to 14 atoms): 14 to 59 s each on 4 vCPUs (AMD EPYC, Intel Xeon).", "PBE0-D3(BJ) relaxations and vibrations, in the DFT code, 3 runs (6 to 14 atoms): 10 to 154 s each on 4 vCPUs (AMD EPYC).", "single points in four functionals, with PBE0's charges and bond orders, in the DFT code, 4 runs (6 to 14 atoms): 17 to 130 s each on 4 vCPUs (AMD EPYC).", "CCSD(T) in a triple-zeta basis, and MP2 in a quadruple-zeta one, in the DFT code, 2 runs (14 atoms): 65 to 100 s each on 16 vCPUs (AMD EPYC).", "CCSD(T) in a triple-zeta basis, and MP2 in a quadruple-zeta one, in the DFT code (8 atoms): 27 s on 8 vCPUs (AMD EPYC).", "CCSD(T) in a triple-zeta basis, and MP2 in a quadruple-zeta one, in the DFT code (6 atoms): 5 s on 4 vCPUs (AMD EPYC).", "search for the saddle point, with the learned potential OrbMol-v2 (14 atoms): 251 s on 4 vCPUs (AMD EPYC).", "PBE0-D3(BJ) saddle search and vibrations, in the DFT code (14 atoms): 122 s on 4 vCPUs (AMD EPYC)."]}